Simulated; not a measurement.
{"formula": "Y6WO12", "space_group": "R-3", "property": "point defect", "of": {"defect": "interstitial W"}, "method": {"name": "HSE06 supercell at one k-point, with the atoms held where r²SCAN left them after a search in PBEsol, and corrected for its size", "program": "VASP 6.6.1, with our DFT code for the band gap and the permittivities, and pydefect 0.10.1 for the correction", "known_error": "This sort of defect wasn't checked systematically, but donors' levels deeper than 0.1 eV were 0.3 eV from measured ones on average, and anion vacancies' 0.5 eV."}, "notes": ["Charges from +6 to +2 were calculated, in a supercell of 76 atoms whose images lie 9.8 Å apart. There, at one mean-value k-point, away from Γ, VASP relaxed 15 defect structures with PBEsol, and then, with r²SCAN, the best at each charge that the defect held. A relaxation stops, often at its first step in the second functional, once it is predicted to gain under 4 meV more in the first or 8 meV in the second, and that gain is counted. One that runs out of steps may have up to 50 meV left. The size correction (after Kumagai and Oba) uses a static permittivity of 17 to 25 by axis.", "Each charge's spin was chosen in PBEsol, at a k-point that splits degenerate levels, so a higher one may be the true one. Only its likeliest places were calculated, so a lower one may have been missed. Only the nearest neighbours are listed, so longer bonds may be left out.", "The remaining notes are on the crystal's structure and ground state.", "In a wide-gap oxide of Ti, V, Nb, Ta, Mo or W, the gap in r²SCAN is typically 0 to 15% below the measured edge of absorption, by our tests."], "caution": "Some of these results are doubtful; see the notes after them.", "values": {"host_band_gap_eV": 4.53, "stable_charges": null, "transition_levels": [{"charges": "+6/+5", "above_valence_band_eV": 1.72, "below_conduction_band_eV": 2.82}, {"charges": "+5/+4", "above_valence_band_eV": 1.72, "below_conduction_band_eV": 2.81}, {"charges": "+4/+3", "above_valence_band_eV": 2.7, "below_conduction_band_eV": 1.83}, {"charges": "+3/+2", "above_valence_band_eV": 3.04, "below_conduction_band_eV": 1.49}, {"charges": "+2/+1", "above_valence_band_eV": null, "below_conduction_band_eV": null}, {"charges": "+1/0", "above_valence_band_eV": null, "below_conduction_band_eV": null}]}, "structure": {"cell": {"a": 9.762, "c": 9.324}, "sites": [["Y", "18f", 0.0419, 0.2545, 0.6439], ["W", "3a", 0, 0, 0], ["O", "18f", 0.0318, 0.2234, 0.4002], ["O", "18f", 0.0374, 0.1824, 0.8878]], "relaxed_in": "r²SCAN", "starting_structure": "a measured one from the Crystallography Open Database"}, "ground_state": {"method": "r²SCAN", "program": "our DFT code", "energy_above_hull_meV_per_atom": 0, "magnetic_order": "none"}, "notes_on_the_results": {"notes": ["VASP then ran HSE06 on five of the defect's structures and on the perfect cell, with the atoms held. Those are the states that were stable in r²SCAN or might become so, and the hybrid hasn't tested any other charge. The valence-band top is the perfect cell's highest level, moved by r²SCAN's step from its k-point to the true top, and the gap of 4.5 eV is HSE06's by our DFT code. These values leave out spin–orbit coupling, which narrows the ground state's gap by 0.09 eV.", "As the Fermi level rises through the gap, the defect's charge seems to go from +6 to +5, then +4, then +3, then +2, then +1, then 0. (+6/+5) lies 1.72 eV above the valence-band top and 2.82 eV below the conduction-band bottom. (+5/+4) lies 1.72 eV above the valence-band top and 2.81 eV below the conduction-band bottom. (+4/+3) lies 2.70 eV above the valence-band top and 1.83 eV below the conduction-band bottom. (+3/+2) lies 3.04 eV above the valence-band top and 1.49 eV below the conduction-band bottom. (+2/+1) isn't settled: at a charge of +1, a further electron may well be held like the one before it, but this method can't show by how much. (+1/0) isn't settled: at a charge of +1, a further electron may well be held like the one before it, but this method can't show by how much. It isn't known whether the defect can turn negative.", "Counting from the valence-band top, the study from r²SCAN's energies, in the same gap, has (+6/+4) at 1.81 eV; (+4/+3) at 2.84 eV; (+3/+2) at 3.09 eV; (+2/+1) not settled; (+1/0) not settled. Not all of that study's levels are settled.", "At a charge of +4, it has 6 O at 1.97 to 2.00 Å. At a charge of +3, with one unpaired electron and 77% of the atoms' spin on one W, it has 6 O at 1.99 to 2.08 Å and 1 W at 2.42 Å. At a charge of +5, with one unpaired electron and 79% of the atoms' spin on one W, it has 6 O at 1.91 to 2.01 Å. At a charge of +2, with two unpaired electrons and 79% of the atoms' spin on one W, it has 6 O at 2.11 Å and 1 W at 2.40 Å. At a charge of +6, it has 6 O at 1.92 Å.", "Where W has a partly filled d or f shell, its levels are less sure, since its structures and spins are r²SCAN's, and a hybrid too can misplace such a shell. At a charge of +6 the correction for the cell's size is 4.6 eV. It takes the charge as a point, and hasn't been tested here at so high a charge, so what rests on that state is less sure than usual.", "The charge +5 is stable by only 0.01 eV, which is within this method's error, so it may not be stable at all. In such a compound of W, HSE06's gap may be too wide as well as too narrow, and the levels' depths err with it."]}, "run_times": {"this_property": ["Our DFT code, r²SCAN single point (19 atoms, 54 k-points): 8 s on 4 vCPUs (Intel Xeon).", "Our DFT code, HSE06 single point with band energies (19 atoms, 3×3×3 k-mesh, bands at 4 k-points): 59 s on 16 vCPUs (AMD EPYC).", "Our DFT code, r²SCAN single point with band energies (19 atoms, 100 k-points, bands at 4 k-points): 12 s on 4 vCPUs (AMD EPYC).", "Our DFT code, r²SCAN DFPT Γ-point phonons, permittivity and Born charges with their ground state (19 atoms, 54 k-points, further k-points of its own for the field's response): 30 s on 16 vCPUs (AMD EPYC).", "pydefect, finite-size charge corrections, 25 runs: 2 to 3 s each on 4 vCPUs, summing to 55 s.", "Its runs, timed or not, include those on the perfect crystal, and the semilocal search for the defect's structures."]}}